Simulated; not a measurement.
{"formula": "CoPd6Cu", "space_group": "Fm-3m", "property": "optical response and colour of a metal", "method": {"name": "r²SCAN", "program": "dft", "known_error": "In our tests on 21 metals, its reflectance near 633 nm missed the measured one by 4 percentage points in the median, but by 19 to 28 in copper, TiN and AuAl₂, and in an earlier test by 38 in VN."}, "notes": ["The spectrum is that of independent particles, without local fields or spin–orbit coupling. The free electrons' damping isn't calculated, but taken as 0.1 eV. The transitions between bands are smeared by 0.1 eV, and their lifetimes, which would smooth peaks and dips, are left out.", "A reflectance is a flat surface's at normal incidence, and the colour is that of its mirror reflection in daylight. They and ε are means over polarisations. The film is free-standing and has that mean ε, and the sunlight is AM1.5G. The sphere is far smaller than the wavelength, and a value for a range is a mean over photon energy.", "These are the figures of the magnetic order that is given, and can change much with that order. The plasma energy and colour can be far off if the moments are false.", "The lowest plasmon is taken as the first energy at which ε₁ rises through zero with an ε₂ under 2, or under 5 if that zero is sharp. The strongest peak of energy loss can lie far higher.", "The remaining notes are on the crystal's structure and ground state.", "r²SCAN puts the magnetic metals Cr, Fe and Co too low in energy beside many of their compounds, so one that has been made can seem unstable, most of all where that element is among its competing phases.", "r²SCAN can give a metal moments that are too large, or that the real one lacks, and can choose the wrong order."], "structure": {"cell": {"a": 7.688}, "sites": [["Co", "4a", 0, 0, 0], ["Pd", "24d", 0, 0.25, 0.25], ["Cu", "4b", 0.5, 0.5, 0.5]], "relaxed_in": "r²SCAN", "starting_structure": "a calculated one, made by putting other elements into a structure from the Materials Project or the Crystallography Open Database and relaxing it with the learned potential PET-OMat"}, "values": {"unscreened_plasma_energy_of_free_electrons_eV": 5.9, "lowest_plasmon_eV": 7.7, "interband_onset_eV": null, "reflectance_percent": {"450 nm": 63, "550 nm": 67, "633 nm": 70, "650 nm": 71}, "permittivity_at_633_nm": {"ε1": -14, "ε2": 19}, "interband_ε2": {"0.5 eV": 101, "0.75 eV": 65, "1 eV": 42, "1.25 eV": 32, "1.5 eV": 26, "2 eV": 18, "3 eV": 10, "5 eV": 5.4}, "plasmonic_quality_−ε1/ε2_at_633_nm": 0.78, "colour_CIELAB": {"L*": 86, "a*": 2, "b*": 3, "C*": 4}, "sunlight_absorbed_by_an_opaque_piece_percent": 27, "daylight_through_a_10_nm_film_percent": 24, "absorption_of_a_small_sphere_in_water_um2_per_um3": {"400 to 700 nm": 16, "700 to 1350 nm": 3.2}, "mean_interband_ε2_from_800_to_2500_nm": 49}, "ground_state": {"method": "r²SCAN", "program": "dft", "energy_above_hull_meV_per_atom": 30, "magnetic_order": "ferromagnetic"}, "notes_on_the_results": {"notes": ["With the transitions between bands, the lowest plasmon lies at 7.70 eV, where the mean ε₁ rises through zero and ε₂, with the free electrons' part, is 2.0.", "The mean ε₂ of the transitions between bands is already over 1 at 0.3 eV, the lowest energy that is looked at, so no onset is given. A clear window, in which it stays under 1 just above the plasmon, is looked for only where the plasmon lies under 5 eV.", "The absorption of a small sphere of it in water has no strong, clear peak between 0.5 and 5 eV, but rises to 94 μm² per μm³ by 5 eV. The sphere's plasmon needs ε₁ near −3.5 and a small ε₂."]}, "run_times": {"this_property": ["r²SCAN single point with independent-particle optics (8 atoms, 9×9×9 k-mesh, 147 bands, k·p interpolation between the k-points, spin-polarised): 2.6 min on 4 vCPUs (AMD EPYC)."]}}